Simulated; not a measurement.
{"formula": "CaLaCuSe3", "space_group": "Cmcm", "property": "Bader charges", "method": {"name": "r²SCAN+rVV10, with Bader's analysis of the density", "program": "our DFT code", "known_error": "In our tests on over 100 crystals, our DFT code's and VASP's mean charges of an element differed by 0.01 e in the median, and by about 0.3 e at most, in perchlorates, where our DFT code's match a calculation with all the electrons."}, "notes": ["A Bader charge is not an oxidation state: in a salt it's usually smaller, and in an alloy it also counts how the atoms share the space.", "Our own script averages the atoms' charges, and gives any maximum of the density on a bond between two like atoms of a non-metal or metalloid to those atoms.", "The remaining notes are on the crystal's structure and ground state.", "r²SCAN+rVV10 puts Cu's and Ag's filled d levels too high, so such a compound's gap is typically 0.6 to 1.1 eV too narrow, and can close."], "structure": {"cell": {"a": 4.082, "b": 13.043, "c": 11.192}, "sites": [["Ca", "4c", 0, 0.2453, 0.25], ["La", "4a", 0, 0, 0], ["Cu", "4c", 0, 0.5266, 0.25], ["Se", "4c", 0, 0.9143, 0.25], ["Se", "8f", 0, 0.3516, 0.5847]], "relaxed_in": "r²SCAN+rVV10", "starting_structure": "a calculated one from the Alexandria database"}, "values": {"mean_charges_e": {"Ca": 1.53, "La": 1.8, "Cu": 0.26, "Se": -1.2}, "mean_basin_volumes_Å3": {"Ca": 14.6, "La": 21.2, "Cu": 14.9, "Se": 32.7}}, "ground_state": {"method": "r²SCAN+rVV10", "program": "our DFT code", "energy_above_hull_meV_per_atom": 53, "magnetic_order": "none"}, "run_times": {"this_property": ["Our DFT code, r²SCAN+rVV10 single point with Bader charges (12 atoms, 162 k-points): 36 s on 4 vCPUs (AMD EPYC)."]}}